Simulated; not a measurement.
{"series": "A molecule breaks one of a surface atom's bonds (the proton's relay: none; the surface: Si(111), with one H on each top Si atom; the site: 1; the bond: to *Si (a back bond); the atom's end groups: H(OH)₂; the atom's bonds to the solid: 1; the added atom: Ge)", "what_changes": "the etchant", "about": "These values are gathered from the members' own records, and the series may have further members that aren't given here. A pair of members is compared in the methods that have both. The methods disagree on it if two put it in opposite orders, each by more than any stated margin, and it's otherwise too close to tell if one is within that margin. Signs are counted likewise. A percentage is null where the mean size is within the margin. Agreement between methods doesn't show that they're right.", "quantities": [{"quantity": "the barrier from the lowest earlier minimum on the surface to the saddle, in eV", "methods_and_checks": ["Plane-wave PAW DFT on slabs in the DFT code, with no zero-point terms. A learned potential proposed the structures, r²SCAN+rVV10 converged them, and any other method is a single point on those. Where 17 saddles from the same search were set against experiments, mostly for small molecules on silicon and metals, r²SCAN+rVV10's energy from the gas was off by 0.38 eV on average (70% of their mean size), and too low in 16. Against seven measured activation energies of eliminations from silanes, halodisilanes and germanes in the gas, r²SCAN+rVV10 with zero-point terms was off by 0.18 eV on average (8%), and missed our mark on the changes between like reactions (0.28 eV off, or about 100% of their mean size). On those molecules ωB97M-V (7%) and CCSD(T) (5%) met our marks. The highest step of one atom's removal didn't predict the measured activation energies of eight whole etches of Si and SiO₂, and missed our mark. Three of those, all by halogens or their atoms, had a stage for which no path to a stable product was found, and the other five were off by 0.8 eV on average (about 80%). RPBE has no dispersion term, so can put a state that dispersion binds, as it does a large adsorbed molecule, far too high. The methods' agreement is therefore also counted without it. A value “on a cluster” is a hybrid's on the slab, corrected to the named method on a cluster that is cut from it, and so isn't independent of that hybrid's."], "members": [{"member": "HF", "r²SCAN+rVV10": 1.89, "CCSD(T) on a cluster": 2.22, "HSE06-D3(BJ)": 2.09, "rev-vdW-DF2": 1.83, "RPBE": 1.92, "ωB97M-V": 2.11}, {"member": "H₂O", "r²SCAN+rVV10": 1.76, "CCSD(T) on a cluster": 1.98, "HSE06-D3(BJ)": 1.76, "rev-vdW-DF2": 1.72, "RPBE": 1.69, "ωB97M-V": 1.9}], "agreement": {"margin": 0.03, "all methods but CCSD(T) on a cluster and RPBE": {"on_each_member's_sign": {"agree": 2, "disagree": 0}, "on_each_pair's_order": {"agree": 1, "disagree": 0}}, "all methods": {"on_each_member's_sign": {"agree": 2, "disagree": 0}, "on_each_pair's_order": {"agree": 1, "disagree": 0}}, "HSE06-D3(BJ) against r²SCAN+rVV10": {"on_each_member's_sign": {"agree": 2, "disagree": 0}, "on_each_pair's_order": {"agree": 1, "disagree": 0}, "mean_difference": 0.1, "mean_absolute_difference_as_percent_of_the_mean_size": 5.5, "mean_absolute_difference_in_changes_between_members_as_percent_of_their_mean_size": 153.8}, "rev-vdW-DF2 against r²SCAN+rVV10": {"on_each_member's_sign": {"agree": 2, "disagree": 0}, "on_each_pair's_order": {"agree": 1, "disagree": 0}, "mean_difference": -0.05, "mean_absolute_difference_as_percent_of_the_mean_size": 2.7, "mean_absolute_difference_in_changes_between_members_as_percent_of_their_mean_size": 15.4}, "ωB97M-V against r²SCAN+rVV10": {"on_each_member's_sign": {"agree": 2, "disagree": 0}, "on_each_pair's_order": {"agree": 1, "disagree": 0}, "mean_difference": 0.18, "mean_absolute_difference_as_percent_of_the_mean_size": 9.9, "mean_absolute_difference_in_changes_between_members_as_percent_of_their_mean_size": 61.5}, "CCSD(T) on a cluster against r²SCAN+rVV10": {"on_each_member's_sign": {"agree": 2, "disagree": 0}, "on_each_pair's_order": {"agree": 1, "disagree": 0}, "mean_difference": 0.275, "mean_absolute_difference_as_percent_of_the_mean_size": 15.1, "mean_absolute_difference_in_changes_between_members_as_percent_of_their_mean_size": 84.6}, "RPBE against r²SCAN+rVV10": {"on_each_member's_sign": {"agree": 2, "disagree": 0}, "on_each_pair's_order": {"agree": 1, "disagree": 0}, "mean_difference": -0.02, "mean_absolute_difference_as_percent_of_the_mean_size": 2.7, "mean_absolute_difference_in_changes_between_members_as_percent_of_their_mean_size": 76.9}}}, {"quantity": "the largest rise on the whole way from the reactants to the products, any desorption included, in eV", "methods_and_checks": ["Plane-wave PAW DFT on slabs in the DFT code, with no zero-point terms. A learned potential proposed the structures, r²SCAN+rVV10 converged them, and any other method is a single point on those. Where 17 saddles from the same search were set against experiments, mostly for small molecules on silicon and metals, r²SCAN+rVV10's energy from the gas was off by 0.38 eV on average (70% of their mean size), and too low in 16. Against seven measured activation energies of eliminations from silanes, halodisilanes and germanes in the gas, r²SCAN+rVV10 with zero-point terms was off by 0.18 eV on average (8%), and missed our mark on the changes between like reactions (0.28 eV off, or about 100% of their mean size). On those molecules ωB97M-V (7%) and CCSD(T) (5%) met our marks. The highest step of one atom's removal didn't predict the measured activation energies of eight whole etches of Si and SiO₂, and missed our mark. Three of those, all by halogens or their atoms, had a stage for which no path to a stable product was found, and the other five were off by 0.8 eV on average (about 80%). RPBE has no dispersion term, so can put a state that dispersion binds, as it does a large adsorbed molecule, far too high. The methods' agreement is therefore also counted without it. A value “on a cluster” is a hybrid's on the slab, corrected to the named method on a cluster that is cut from it, and so isn't independent of that hybrid's."], "members": [{"member": "HF", "r²SCAN+rVV10": 1.89, "CCSD(T) on a cluster": 2.22, "HSE06-D3(BJ)": 2.09, "rev-vdW-DF2": 1.83, "RPBE": 1.92, "ωB97M-V": 2.11}, {"member": "H₂O", "r²SCAN+rVV10": 1.76, "CCSD(T) on a cluster": 1.98, "HSE06-D3(BJ)": 1.76, "rev-vdW-DF2": 1.72, "RPBE": 1.69, "ωB97M-V": 1.9}], "agreement": {"margin": 0.03, "all methods but CCSD(T) on a cluster and RPBE": {"on_each_member's_sign": {"agree": 2, "disagree": 0}, "on_each_pair's_order": {"agree": 1, "disagree": 0}}, "all methods": {"on_each_member's_sign": {"agree": 2, "disagree": 0}, "on_each_pair's_order": {"agree": 1, "disagree": 0}}, "HSE06-D3(BJ) against r²SCAN+rVV10": {"on_each_member's_sign": {"agree": 2, "disagree": 0}, "on_each_pair's_order": {"agree": 1, "disagree": 0}, "mean_difference": 0.1, "mean_absolute_difference_as_percent_of_the_mean_size": 5.5, "mean_absolute_difference_in_changes_between_members_as_percent_of_their_mean_size": 153.8}, "rev-vdW-DF2 against r²SCAN+rVV10": {"on_each_member's_sign": {"agree": 2, "disagree": 0}, "on_each_pair's_order": {"agree": 1, "disagree": 0}, "mean_difference": -0.05, "mean_absolute_difference_as_percent_of_the_mean_size": 2.7, "mean_absolute_difference_in_changes_between_members_as_percent_of_their_mean_size": 15.4}, "ωB97M-V against r²SCAN+rVV10": {"on_each_member's_sign": {"agree": 2, "disagree": 0}, "on_each_pair's_order": {"agree": 1, "disagree": 0}, "mean_difference": 0.18, "mean_absolute_difference_as_percent_of_the_mean_size": 9.9, "mean_absolute_difference_in_changes_between_members_as_percent_of_their_mean_size": 61.5}, "CCSD(T) on a cluster against r²SCAN+rVV10": {"on_each_member's_sign": {"agree": 2, "disagree": 0}, "on_each_pair's_order": {"agree": 1, "disagree": 0}, "mean_difference": 0.275, "mean_absolute_difference_as_percent_of_the_mean_size": 15.1, "mean_absolute_difference_in_changes_between_members_as_percent_of_their_mean_size": 84.6}, "RPBE against r²SCAN+rVV10": {"on_each_member's_sign": {"agree": 2, "disagree": 0}, "on_each_pair's_order": {"agree": 1, "disagree": 0}, "mean_difference": -0.02, "mean_absolute_difference_as_percent_of_the_mean_size": 2.7, "mean_absolute_difference_in_changes_between_members_as_percent_of_their_mean_size": 76.9}}}, {"quantity": "the saddle's energy from the gas, in eV", "methods_and_checks": ["Plane-wave PAW DFT on slabs in the DFT code, with no zero-point terms. A learned potential proposed the structures, r²SCAN+rVV10 converged them, and any other method is a single point on those. Where 17 saddles from the same search were set against experiments, mostly for small molecules on silicon and metals, r²SCAN+rVV10's energy from the gas was off by 0.38 eV on average (70% of their mean size), and too low in 16. Against seven measured activation energies of eliminations from silanes, halodisilanes and germanes in the gas, r²SCAN+rVV10 with zero-point terms was off by 0.18 eV on average (8%), and missed our mark on the changes between like reactions (0.28 eV off, or about 100% of their mean size). On those molecules ωB97M-V (7%) and CCSD(T) (5%) met our marks. The highest step of one atom's removal didn't predict the measured activation energies of eight whole etches of Si and SiO₂, and missed our mark. Three of those, all by halogens or their atoms, had a stage for which no path to a stable product was found, and the other five were off by 0.8 eV on average (about 80%). RPBE has no dispersion term, so can put a state that dispersion binds, as it does a large adsorbed molecule, far too high. The methods' agreement is therefore also counted without it. A value “on a cluster” is a hybrid's on the slab, corrected to the named method on a cluster that is cut from it, and so isn't independent of that hybrid's."], "members": [{"member": "HF", "r²SCAN+rVV10": 1.31, "CCSD(T) on a cluster": 1.76, "HSE06-D3(BJ)": 1.58, "rev-vdW-DF2": 1.32, "RPBE": 1.67, "ωB97M-V": 1.62}, {"member": "H₂O", "r²SCAN+rVV10": 1.34, "CCSD(T) on a cluster": 1.61, "HSE06-D3(BJ)": 1.38, "rev-vdW-DF2": 1.36, "RPBE": 1.59, "ωB97M-V": 1.52}], "agreement": {"margin": 0.03, "all methods but CCSD(T) on a cluster and RPBE": {"on_each_member's_sign": {"agree": 2, "disagree": 0}, "on_each_pair's_order": {"agree": 0, "disagree": 1}}, "all methods": {"on_each_member's_sign": {"agree": 2, "disagree": 0}, "on_each_pair's_order": {"agree": 0, "disagree": 1}}, "HSE06-D3(BJ) against r²SCAN+rVV10": {"on_each_member's_sign": {"agree": 2, "disagree": 0}, "on_each_pair's_order": {"agree": 0, "disagree": 0, "too_close_to_tell": 1}, "mean_difference": 0.155, "mean_absolute_difference_as_percent_of_the_mean_size": 11.7, "mean_absolute_difference_in_changes_between_members_as_percent_of_their_mean_size": 766.7}, "rev-vdW-DF2 against r²SCAN+rVV10": {"on_each_member's_sign": {"agree": 2, "disagree": 0}, "on_each_pair's_order": {"agree": 0, "disagree": 0, "too_close_to_tell": 1}, "mean_difference": 0.015, "mean_absolute_difference_as_percent_of_the_mean_size": 1.1, "mean_absolute_difference_in_changes_between_members_as_percent_of_their_mean_size": 33.3}, "ωB97M-V against r²SCAN+rVV10": {"on_each_member's_sign": {"agree": 2, "disagree": 0}, "on_each_pair's_order": {"agree": 0, "disagree": 0, "too_close_to_tell": 1}, "mean_difference": 0.245, "mean_absolute_difference_as_percent_of_the_mean_size": 18.5, "mean_absolute_difference_in_changes_between_members_as_percent_of_their_mean_size": 433.3}, "CCSD(T) on a cluster against r²SCAN+rVV10": {"on_each_member's_sign": {"agree": 2, "disagree": 0}, "on_each_pair's_order": {"agree": 0, "disagree": 0, "too_close_to_tell": 1}, "mean_difference": 0.36, "mean_absolute_difference_as_percent_of_the_mean_size": 27.2, "mean_absolute_difference_in_changes_between_members_as_percent_of_their_mean_size": 600.0}, "RPBE against r²SCAN+rVV10": {"on_each_member's_sign": {"agree": 2, "disagree": 0}, "on_each_pair's_order": {"agree": 0, "disagree": 0, "too_close_to_tell": 1}, "mean_difference": 0.305, "mean_absolute_difference_as_percent_of_the_mean_size": 23.0, "mean_absolute_difference_in_changes_between_members_as_percent_of_their_mean_size": 366.7}}}, {"quantity": "the adsorption energy, in eV", "methods_and_checks": ["Plane-wave PAW DFT on slabs in the DFT code, with no zero-point terms. A learned potential proposed the structures, r²SCAN+rVV10 converged them, and any other method is a single point on those. Where 17 saddles from the same search were set against experiments, mostly for small molecules on silicon and metals, r²SCAN+rVV10's energy from the gas was off by 0.38 eV on average (70% of their mean size), and too low in 16. Against seven measured activation energies of eliminations from silanes, halodisilanes and germanes in the gas, r²SCAN+rVV10 with zero-point terms was off by 0.18 eV on average (8%), and missed our mark on the changes between like reactions (0.28 eV off, or about 100% of their mean size). On those molecules ωB97M-V (7%) and CCSD(T) (5%) met our marks. The highest step of one atom's removal didn't predict the measured activation energies of eight whole etches of Si and SiO₂, and missed our mark. Three of those, all by halogens or their atoms, had a stage for which no path to a stable product was found, and the other five were off by 0.8 eV on average (about 80%). RPBE has no dispersion term, so can put a state that dispersion binds, as it does a large adsorbed molecule, far too high. The methods' agreement is therefore also counted without it. A value “on a cluster” is a hybrid's on the slab, corrected to the named method on a cluster that is cut from it, and so isn't independent of that hybrid's."], "members": [{"member": "HF", "r²SCAN+rVV10": -0.57, "CCSD(T) on a cluster": -0.45, "HSE06-D3(BJ)": -0.51, "rev-vdW-DF2": -0.51, "RPBE": -0.25, "ωB97M-V": -0.49}, {"member": "H₂O", "r²SCAN+rVV10": -0.42, "CCSD(T) on a cluster": -0.37, "HSE06-D3(BJ)": -0.38, "rev-vdW-DF2": -0.37, "RPBE": -0.1, "ωB97M-V": -0.38}], "agreement": {"margin": 0.03, "all methods but CCSD(T) on a cluster and RPBE": {"on_each_member's_sign": {"agree": 2, "disagree": 0}, "on_each_pair's_order": {"agree": 1, "disagree": 0}}, "all methods": {"on_each_member's_sign": {"agree": 2, "disagree": 0}, "on_each_pair's_order": {"agree": 1, "disagree": 0}}, "HSE06-D3(BJ) against r²SCAN+rVV10": {"on_each_member's_sign": {"agree": 2, "disagree": 0}, "on_each_pair's_order": {"agree": 1, "disagree": 0}, "mean_difference": 0.05, "mean_absolute_difference_as_percent_of_the_mean_size": 10.1, "mean_absolute_difference_in_changes_between_members_as_percent_of_their_mean_size": 13.3}, "rev-vdW-DF2 against r²SCAN+rVV10": {"on_each_member's_sign": {"agree": 2, "disagree": 0}, "on_each_pair's_order": {"agree": 1, "disagree": 0}, "mean_difference": 0.055, "mean_absolute_difference_as_percent_of_the_mean_size": 11.1, "mean_absolute_difference_in_changes_between_members_as_percent_of_their_mean_size": 6.7}, "ωB97M-V against r²SCAN+rVV10": {"on_each_member's_sign": {"agree": 2, "disagree": 0}, "on_each_pair's_order": {"agree": 1, "disagree": 0}, "mean_difference": 0.06, "mean_absolute_difference_as_percent_of_the_mean_size": 12.1, "mean_absolute_difference_in_changes_between_members_as_percent_of_their_mean_size": 26.7}, "CCSD(T) on a cluster against r²SCAN+rVV10": {"on_each_member's_sign": {"agree": 2, "disagree": 0}, "on_each_pair's_order": {"agree": 1, "disagree": 0}, "mean_difference": 0.085, "mean_absolute_difference_as_percent_of_the_mean_size": 17.2, "mean_absolute_difference_in_changes_between_members_as_percent_of_their_mean_size": 46.7}, "RPBE against r²SCAN+rVV10": {"on_each_member's_sign": {"agree": 2, "disagree": 0}, "on_each_pair's_order": {"agree": 1, "disagree": 0}, "mean_difference": 0.32, "mean_absolute_difference_as_percent_of_the_mean_size": 64.6, "mean_absolute_difference_in_changes_between_members_as_percent_of_their_mean_size": 0.0}}}, {"quantity": "the reaction energy, in eV", "methods_and_checks": ["Plane-wave PAW DFT on slabs in the DFT code, with no zero-point terms. A learned potential proposed the structures, r²SCAN+rVV10 converged them, and any other method is a single point on those. Where 17 saddles from the same search were set against experiments, mostly for small molecules on silicon and metals, r²SCAN+rVV10's energy from the gas was off by 0.38 eV on average (70% of their mean size), and too low in 16. Against seven measured activation energies of eliminations from silanes, halodisilanes and germanes in the gas, r²SCAN+rVV10 with zero-point terms was off by 0.18 eV on average (8%), and missed our mark on the changes between like reactions (0.28 eV off, or about 100% of their mean size). On those molecules ωB97M-V (7%) and CCSD(T) (5%) met our marks. The highest step of one atom's removal didn't predict the measured activation energies of eight whole etches of Si and SiO₂, and missed our mark. Three of those, all by halogens or their atoms, had a stage for which no path to a stable product was found, and the other five were off by 0.8 eV on average (about 80%). RPBE has no dispersion term, so can put a state that dispersion binds, as it does a large adsorbed molecule, far too high. The methods' agreement is therefore also counted without it. A value “on a cluster” is a hybrid's on the slab, corrected to the named method on a cluster that is cut from it, and so isn't independent of that hybrid's."], "members": [{"member": "HF", "r²SCAN+rVV10": -0.28, "CCSD(T) on a cluster": -0.21, "HSE06-D3(BJ)": -0.02, "rev-vdW-DF2": -0.17, "RPBE": -0.53, "ωB97M-V": -0.24}, {"member": "H₂O", "r²SCAN+rVV10": 0.1, "CCSD(T) on a cluster": 0.12, "HSE06-D3(BJ)": 0.33, "rev-vdW-DF2": 0.19, "RPBE": -0.14, "ωB97M-V": 0.12}], "agreement": {"margin": 0.03, "all methods but CCSD(T) on a cluster and RPBE": {"on_each_member's_sign": {"agree": 1, "disagree": 0, "too_close_to_tell": 1}, "on_each_pair's_order": {"agree": 1, "disagree": 0}}, "all methods": {"on_each_member's_sign": {"agree": 0, "disagree": 1, "too_close_to_tell": 1}, "on_each_pair's_order": {"agree": 1, "disagree": 0}}, "HSE06-D3(BJ) against r²SCAN+rVV10": {"on_each_member's_sign": {"agree": 1, "disagree": 0, "too_close_to_tell": 1}, "on_each_pair's_order": {"agree": 1, "disagree": 0}, "mean_difference": 0.245, "mean_absolute_difference_as_percent_of_the_mean_size": 128.9, "mean_absolute_difference_in_changes_between_members_as_percent_of_their_mean_size": 7.9}, "rev-vdW-DF2 against r²SCAN+rVV10": {"on_each_member's_sign": {"agree": 2, "disagree": 0}, "on_each_pair's_order": {"agree": 1, "disagree": 0}, "mean_difference": 0.1, "mean_absolute_difference_as_percent_of_the_mean_size": 52.6, "mean_absolute_difference_in_changes_between_members_as_percent_of_their_mean_size": 5.3}, "ωB97M-V against r²SCAN+rVV10": {"on_each_member's_sign": {"agree": 2, "disagree": 0}, "on_each_pair's_order": {"agree": 1, "disagree": 0}, "mean_difference": 0.03, "mean_absolute_difference_as_percent_of_the_mean_size": 15.8, "mean_absolute_difference_in_changes_between_members_as_percent_of_their_mean_size": 5.3}, "CCSD(T) on a cluster against r²SCAN+rVV10": {"on_each_member's_sign": {"agree": 2, "disagree": 0}, "on_each_pair's_order": {"agree": 1, "disagree": 0}, "mean_difference": 0.045, "mean_absolute_difference_as_percent_of_the_mean_size": 23.7, "mean_absolute_difference_in_changes_between_members_as_percent_of_their_mean_size": 13.2}, "RPBE against r²SCAN+rVV10": {"on_each_member's_sign": {"agree": 1, "disagree": 1}, "on_each_pair's_order": {"agree": 1, "disagree": 0}, "mean_difference": -0.245, "mean_absolute_difference_as_percent_of_the_mean_size": 128.9, "mean_absolute_difference_in_changes_between_members_as_percent_of_their_mean_size": 2.6}}}]}